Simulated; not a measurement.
{"formula": "Nb3V(PO4)6", "space_group": "P1", "property": "Bader charges", "method": {"name": "r²SCAN+U (U = 1 eV on V), with Bader's analysis of the density", "program": "our DFT code", "known_error": "In our tests on over 100 crystals, our DFT code's and VASP's mean charges of an element differed by 0.01 e in the median, and by about 0.3 e at most, in perchlorates, where our DFT code's match a calculation with all the electrons."}, "notes": ["Sites are numbered by element in the order of the structure's list, and are given only where an element's atoms differ by 0.05 e or more.", "A Bader charge is not an oxidation state: in a salt it's usually smaller, and in an alloy it also counts how the atoms share the space.", "Our own script averages the atoms' charges, and gives any maximum of the density on a bond between two like atoms of a non-metal or metalloid to those atoms.", "The remaining notes are on the crystal's structure and ground state.", "In our tests on oxides, the gap in r²SCAN with a U missed measured ones by 0.5 eV on average, and was about as often too wide as too narrow.", "r²SCAN+U can choose the wrong magnetic order, or give one to a crystal that really has none.", "With a U, an order of the d orbitals can distort a crystal far more than it really does."], "caution": "The crystal's structure or ground state is in some doubt; see the notes after the results.", "values": {"mean_charges_e": {"Nb": 3.03, "V": 2.14, "P": 3.92, "O": -1.45}, "charges_of_unlike_sites_e": {"O1": -1.41, "O2": -1.44, "O3": -1.44, "O4": -1.42, "O5": -1.44, "O6": -1.49, "O7": -1.42, "O8": -1.51, "O9": -1.44, "O10": -1.5, "O11": -1.42, "O12": -1.45, "O13": -1.41, "O14": -1.5, "O15": -1.45, "O16": -1.49, "O17": -1.51, "O18": -1.42, "O19": -1.41, "O20": -1.45, "O21": -1.44, "O22": -1.42, "O23": -1.41, "O24": -1.44}, "mean_basin_volumes_Å3": {"Nb": 8.8, "V": 7.8, "P": 2.8, "O": 16.4}}, "structure": {"cell": {"a": 8.654, "b": 8.657, "c": 8.932, "alpha": 61.06, "beta": 61.07, "gamma": 60.02}, "sites": [["Nb", "1a", 0, 0, 0], ["Nb", "1a", 0.215, 0.2179, 0.3508], ["Nb", "1a", 0.7167, 0.7195, 0.8455], ["V", "1a", 0.5015, 0.5002, 0.4964], ["P", "1a", 0.1128, 0.3921, 0.6725], ["P", "1a", 0.3263, 0.8846, 0.1798], ["P", "1a", 0.3902, 0.8229, 0.6735], ["P", "1a", 0.6091, 0.3282, 0.1791], ["P", "1a", 0.821, 0.1144, 0.6724], ["P", "1a", 0.8832, 0.6093, 0.1812], ["O", "1a", 0.0587, 0.4291, 0.2041], ["O", "1a", 0.0677, 0.2272, 0.8414], ["O", "1a", 0.1197, 0.3668, 0.5096], ["O", "1a", 0.1433, 0.9394, 0.1466], ["O", "1a", 0.2291, 0.8602, 0.8458], ["O", "1a", 0.2893, 0.4035, 0.65], ["O", "1a", 0.3088, 0.0565, 0.2083], ["O", "1a", 0.3458, 0.7117, 0.3399], ["O", "1a", 0.3597, 0.0059, 0.5132], ["O", "1a", 0.4005, 0.6601, 0.6482], ["O", "1a", 0.4267, 0.3088, 0.2092], ["O", "1a", 0.4909, 0.8618, 0.0052], ["O", "1a", 0.572, 0.7884, 0.6977], ["O", "1a", 0.6063, 0.346, 0.3385], ["O", "1a", 0.6382, 0.4949, 0.0062], ["O", "1a", 0.6525, 0.2885, 0.6553], ["O", "1a", 0.7149, 0.5977, 0.346], ["O", "1a", 0.771, 0.1469, 0.1431], ["O", "1a", 0.7879, 0.9415, 0.6984], ["O", "1a", 0.8548, 0.6422, 0.0096], ["O", "1a", 0.8655, 0.0657, 0.8407], ["O", "1a", 0.9356, 0.773, 0.1461], ["O", "1a", 0.9408, 0.5717, 0.7011], ["O", "1a", 0.9996, 0.127, 0.5076]], "relaxed_in": "r²SCAN+U (U = 1 eV on V)", "starting_structure": "a calculated one from the Materials Project"}, "ground_state": {"method": "r²SCAN+U", "program": "our DFT code", "energy_above_hull_meV_per_atom": 0, "magnetic_order": "ferromagnetic", "kind_of_order_is_decided_in_this_method": false}, "notes_on_the_results": {"notes": ["The basins leave out 8% of the cell, where the density is under 0.001 electrons per bohr³.", "The remaining notes are on the crystal's structure and ground state.", "The crystal's structure is within 0.1 Å of space group R3.", "The crystal's relaxation began in space group R3 with 34 atoms in the primitive cell, and didn't keep that symmetry.", "The magnetic order is undecided, since the lowest states are too close to rank with confidence. The spins lie 8.7 Å or more apart and hardly couple, so they would be paramagnetic at all but the lowest temperatures."]}, "run_times": {"this_property": ["Our DFT code, r²SCAN+U single point with Bader charges (34 atoms, 120 k-points, spin-polarised): 3.4 min on 16 vCPUs (AMD EPYC)."]}}